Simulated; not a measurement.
{"formula": "TiMnRuGe", "space_group": "I-4m2", "property": "magnetocrystalline anisotropy and orbital moments", "method": {"name": "r²SCAN with spin–orbit coupling, in the projected form, by second variation, summed by tetrahedra", "program": "dft", "known_error": "On 20 ferromagnetic metals in our tests, given their measured structures and orders, it had the measured easy direction for 16 and the anisotropy constant within a factor of two for 10, but another order can reverse its sign. r²SCAN has no unique form for spins that can tilt. On 60 random magnets with small cells, in the DFT code but with smearing, older PAW data and coarser k-meshes, the spin–orbit part in its multicollinear form, which we trust less, differed from the projected form's by a median of 21%, and had the other sign for 6. In the projected form, second variation came within 10% of self-consistent runs for 56 of the 58 of those that had both."}, "notes": ["The remaining notes are on the crystal's structure and ground state.", "r²SCAN can give a metal moments that are too large, or that the real one lacks, and can choose the wrong order."], "structure": {"cell": {"a": 4.039, "c": 6.879}, "sites": [["Ti", "2a", 0, 0, 0], ["Mn", "2c", 0, 0.5, 0.25], ["Ru", "2d", 0, 0.5, 0.75], ["Ge", "2b", 0, 0, 0.5]], "relaxed_in": "r²SCAN", "starting_structure": "a calculated one from the Open Quantum Materials Database"}, "values": {"anisotropy_constant_MJ_per_m3": 0.33, "anisotropy_energy_meV_per_magnetic_atom": 0.11, "easy_axis": "c", "direction_is_clear_of_the_k_point_error": true, "orbital_moments_μB": {"spins along c": {"Mn": 0.025}, "spins along a": {"Mn": 0.018}}}, "ground_state": {"method": "r²SCAN", "program": "dft", "energy_above_hull_meV_per_atom": 150, "magnetic_order": "antiferromagnetic"}, "notes_on_the_results": {"notes": ["In the calculated order, spins are parallel out to 4.04 Å, and opposed in all of the Mn–Mn pairs at 4.47 Å and in none at 5.71 Å. The real crystal's pattern can be another.", "Spin–orbit coupling is added to the collinear state by second variation. In r²SCAN the spin moments within atomic spheres are Mn ±3.33 μB.", "The easy axis is c. Spins at right angles to it, along a, cost 0.115 meV per magnetic atom more, so K = 0.327 MJ/m³, to within about 0.059 from the k-points and how they are summed.", "In meV per magnetic atom, the energy along a less that along c is made of +0.203 from spin–orbit coupling in second variation with smearing, −0.041 from removing the smearing and −0.047 from the dipolar fields between the atoms (without a sample's shape). Half the change in each element's spin–orbit energy is Ti +0.010, Mn +0.113, Ru +0.061, Ge +0.010. That splits what two elements cause together equally between them, and would add up to the first part if second order were exact.", "Orbital moments are means over a site's atoms, projected on orthogonalised (Löwdin) atomic orbitals, in second variation, and positive where parallel to the atom's spin.", "The dipolar part is summed over the spin density of the run without spin–orbit coupling. It leaves out each atom's field on itself, taking an atom to be all the points that lie nearest to it. With touching spheres as the atoms, it would be −0.048 meV per magnetic atom, in place of −0.047.", "In its projected form, r²SCAN sees the spin density only along the direction that is being tested, so a tilt of the spins away from that direction has no exchange field.", "The finest k-mesh has 11,664 points. The directions' energies are summed on it by tetrahedra, which have no smearing but converge more slowly with the k-mesh. The density, the spin and orbital moments and the elements' shares have a Gaussian smearing of 0.1 eV. The PAW data and the cutoff, of 528 eV, are the defaults of the DFT code.", "The anisotropy is for 0 K, and includes the dipolar energy. We haven't tested the orbital moments against measurements. The anisotropy belongs to the distorted crystal, and can be quite different in space group F-43m, with which the relaxation began.", "The remaining notes are on the crystal's structure and ground state.", "The crystal's relaxation began in space group F-43m with 4 atoms in the primitive cell, and didn't keep that symmetry."]}, "run_times": {"this_property": ["r²SCAN single point (8 atoms, 432 k-points, spin-polarised): 27 s on 4 vCPUs (Intel Xeon).", "NumPy and SciPy, dipolar sum over the spin density: 3 s on 4 vCPUs (Intel Xeon).", "r²SCAN single point with force-theorem magnetic anisotropy, continued from the converged state, 2 runs (8 atoms, 432 k-points, spin-polarised): 5.0 min (3,456-point k-mesh for the non-self-consistent bands) and 12 min (11,664-point k-mesh for the non-self-consistent bands) on 4 vCPUs (Intel Xeon).", "Together these used 70 vCPU-minutes."]}}